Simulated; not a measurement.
{"subject": "A step of wet etching: the Si–N bond of Si(CH₃)₃–NHSiH₃, attacked in water by water, helped by NH₃, with 3 further water molecules", "context": "The cluster is a free molecule that stands for one site of SiCN, with no lattice to hold it. The etchant is met in ammonia and the SC-1 clean. Clusters and etchants are crossed systematically, so this needn't be a workable etch, and one step's rate isn't a film's etch rate.", "cluster_smiles": "C[Si:1](C)(C)[NH:2][SiH3]", "etchant_smiles": "[OH2:3].N", "numbered_atoms": "1 is the centre, 2 leaves it, and 3 or an atom like it attacks. Protons on N, O, S and halogens are free to move, so the names are of the starting forms.", "total_charge": 0, "method": {"search": "A learned potential (OrbMol-v2), with a correction for the solvent that we fitted to DFT, searched at random for the complexes, intermediates and saddles, with protons passing directly or by way of the other molecules. It kept only paths on which the named etchant breaks the named bond, though a water may bind the centre too, and which leave the cluster's other bonds whole. So an attack by another of the molecules, on another bond or on a capping group may be faster. Most of that search ran on a quicker network that we taught to copy the potential, which then refined the lowest. All structures are closed shells, so no path by way of radicals, or of the solid's own electrons and holes, was searched.", "structures_and_vibrations": "B3LYP-D4 in PySCF, in a C-PCM continuum of water with SMD's radii (but at least 2 Å for metals), then converged the lowest candidates, followed each saddle downhill to both its ends by relaxations in short steps, and gave the vibrations, by differences of its forces. Its basis is def2-SVP on H to F, and def2-TZVP on heavier atoms without the main groups' f functions, with diffuse functions on N, chalcogens and halogens. Every structure, vibration and energy here is from DFT or beyond. ", "energies": "Final energies are single points by PySCF, in the def2-TZVPD basis with density fitting, in SMD's continuum of water at 25 °C, with SMD18's radii for Br and I and at least 2 Å for each metal. Elements past Kr have def2's scalar-relativistic core potentials, and there is no other relativity, no spin–orbit coupling and no counterpoise correction. The second continuum is C-PCM, with 1.2 times the van der Waals radii (1.32 Å for H, and at least 2.4 Å for metals) and no surface tensions. The values in a vacuum are on the same structures. There most ions with two or more negative charges don't bind their last electrons, which only the basis holds in. CCSD(T) is a composite estimate of its basis limit in a vacuum, with ωB97M-V's solvation energy added: Hartree–Fock in quadruple zeta, MP2's correlation extrapolated from triple and quadruple zeta (both by PySCF), and Psi4's DLPNO-CCSD(T) less its local MP2 in triple zeta, with its normal cut-offs, but for a tight one on pairs and looser ones on triples. The bases are jun-cc-pV(n+d)Z for H, B to F and Al to Cl, cc-pwCVnZ for the d block, and aug-cc-pwCVnZ less its highest diffuse shell for the heavier p block, with core potentials from Cu on. The d block's outer cores and the heavier p block's d shells are correlated, and other cores are frozen. On 14 small reactions of ours, the local approximation was 0.014 eV (0.6% of their mean size) from canonical CCSD(T) on average, and at most 0.04 eV (3%), and bound every complex a little too weakly.", "charges_and_bond_orders": "Charges, Wiberg's bond orders (both in intrinsic atomic orbitals) and frontier levels are ωB97M-V's in SMD. Atoms are numbered by their lines in that point's own structure, and angles are in degrees.", "free_energies": "A free energy adds to each method's energy the zero-point and thermal terms of a rigid rotor and harmonic oscillator, with Grimme's free-rotor entropy for soft modes, at 1 mol/L. Each state is the lowest arrangement that was found for it, with no symmetry number or entropy of conformers, so values are for one bond. Changes of conformer and of hydrogen bonds, the moves of protons away from an intermediate's centre or within the reactants' and products' complexes, and a metal's uptake of water are all taken to be fast.", "barriers_and_rates": "The barrier is the largest rise in free energy along the path, from the separate reactants, their complex, or any intermediate that is reached before that rise's top. B3LYP-D4, with estimated thermal terms, judges which minima off the path are so reached. But where such a minimum seemed deep enough to raise the barrier, and its way in lay within about 30 kJ/mol of that top, ωB97M-V at 25 °C settles it for all methods. Every method's barrier is along the path that is lowest by ωB97M-V, which needn't be its own lowest. Rates are Eyring's, with no tunnelling or recrossing. The continuum is that of pure water at 25 °C at every temperature, which is a rough stand-in for a hot or concentrated bath, and its own entropy is counted in the energy. Bringing molecules together costs a gas's entropy here, so a barrier from the separate reactants probably grows too fast with temperature, by roughly 15 kJ/mol in 100 K, and these rates give no reliable activation energy."}, "known_errors": "These calculations missed their check against measurements, in every method. On 31 measured rates of molecules in water, ωB97M-V's barriers are 13 kJ/mol (17%) off on average, which is over a hundredfold in rate. It orders 49 of 53 clearly different pairs of molecules' rates rightly, but its differences are about as far off as the measured ones are large. Against 19 etch rates of Si, Ge and their compounds, each taken as one site's barrier, it's 27 kJ/mol (30%) off, and orders only 16 of 21 clear pairs rightly, so it doesn't predict selectivities. Its 22 activation energies are 30 kJ/mol (51%) too low on average. No molecule tested an oxidation, fluoride's attack on Si, or any bond of Si or Ge but Si–O, and nothing tested HfO₂, ZrO₂, a low-k film or any III–V compound but AlN. For Si–N bonds, ωB97M-V's barriers are 38 kJ/mol (40%) too low on average against six etch rates of silicon nitride, and they wrongly make it faster than silica in dilute HF. Water's own path also runs in such a bath, so a barrier above water's doesn't mean that this etchant slows the step. In our own tests, three new searches in place of the one, with an earlier and less thorough way of following them up, moved 102 barriers by 4 kJ/mol (6%) on average, 13 of them by over 10, and by at most 26. Converging and vibrating the structures again in a triple-zeta basis on every atom moved 21 smaller cases' barriers by 1.2 kJ/mol (1.4%) on average, and by at most 4. The forces leave out the grid's response. Adding it, on a finer grid, moved 34 structures' free energies by 0.3 kJ/mol on average (0.4% of a typical barrier), and by at most 3.", "separate_reactants": {"about": "The zero of every level is the cluster alone at 1 mol/L, and the etchant together with its waters at 1 mol/L, each in the continuum.", "cluster": {"centre": "Si2", "centre's_charge": 1.53, "centre's_neighbours": [{"atoms": "Si2–N5", "group": "NH(Si), which leaves", "length_ang": 1.749, "bond_order": 0.78, "charge": -1.18, "hydrogen_bonds_accepted": 0}, {"atoms": "Si2–C1", "group": "CH₃", "length_ang": 1.871, "bond_order": 0.82, "charge": -0.91, "angle_from_the_leaving_atom": 110}, {"atoms": "Si2–C3", "group": "CH₃", "length_ang": 1.872, "bond_order": 0.82, "charge": -0.91, "angle_from_the_leaving_atom": 110}, {"atoms": "Si2–C4", "group": "CH₃", "length_ang": 1.87, "bond_order": 0.84, "charge": -0.91, "angle_from_the_leaving_atom": 107}], "highest_filled_eV": -9.234, "lowest_empty_eV": 1.017}, "etchant_with_its_waters": {"molecules": "NH₃ + 4 H₂O", "highest_filled_eV": -10.638, "imaginary_modes_counted_as_real_per_cm": ["34i"]}}, "mechanism": "associative: the centre takes a new group, and the bond breaks afterwards", "lowest_path_found": [{"point": "the reactants' complex", "molecules": "Si₂C₃H₁₃N + NH₃ + 4 H₂O", "free_energy_at_25_C_kJ_per_mol": {"ωB97M-V": 30.0, "PBE0-D3(BJ)": 25.2, "r²SCAN-D4": 26.2, "LC-ωPBE-D3(BJ)": 27.8, "ωB97M-V in C-PCM": 35.5}, "energy_without_thermal_terms_by_ωB97M-V_kJ_per_mol": -28.8, "centre": "Si2", "centre's_charge": 1.51, "centre's_neighbours": [{"atoms": "Si2–N5", "group": "NH(Si), which leaves", "length_ang": 1.767, "bond_order": 0.75, "charge": -1.16, "hydrogen_bonds_accepted": 1}, {"atoms": "Si2–C1", "group": "CH₃", "length_ang": 1.867, "bond_order": 0.85, "charge": -0.89, "angle_from_the_leaving_atom": 108}, {"atoms": "Si2–C3", "group": "CH₃", "length_ang": 1.87, "bond_order": 0.83, "charge": -0.9, "angle_from_the_leaving_atom": 110}, {"atoms": "Si2–C4", "group": "CH₃", "length_ang": 1.867, "bond_order": 0.85, "charge": -0.9, "angle_from_the_leaving_atom": 107}]}, {"point": "saddle 1", "what": "Between the two ends of its descents, Si2–O10 forms.", "unstable_mode_per_cm": "124i", "that_mode_mostly_changes": ["Si2–O10"], "free_energy_at_25_C_kJ_per_mol": {"ωB97M-V": 116.9, "PBE0-D3(BJ)": 114.7, "r²SCAN-D4": 107.8, "LC-ωPBE-D3(BJ)": 115.8, "ωB97M-V in C-PCM": 127.2}, "energy_without_thermal_terms_by_ωB97M-V_kJ_per_mol": 50.3, "centre": "Si2", "centre's_charge": 1.45, "centre's_neighbours": [{"atoms": "Si2–N5", "group": "NH(Si), which leaves", "length_ang": 1.869, "bond_order": 0.6, "charge": -1.15, "hydrogen_bonds_accepted": 1}, {"atoms": "Si2–C1", "group": "CH₃", "length_ang": 1.887, "bond_order": 0.83, "charge": -0.87, "angle_from_the_leaving_atom": 101}, {"atoms": "Si2–C3", "group": "CH₃", "length_ang": 1.889, "bond_order": 0.84, "charge": -0.87, "angle_from_the_leaving_atom": 96}, {"atoms": "Si2–C4", "group": "CH₃", "length_ang": 1.889, "bond_order": 0.84, "charge": -0.87, "angle_from_the_leaving_atom": 94}, {"atoms": "Si2–O10", "group": "OH", "length_ang": 2.304, "bond_order": 0.22, "charge": -0.89, "hydrogen_bonds_accepted": 2, "angle_from_the_leaving_atom": 174}], "other_imaginary_modes_counted_as_real_per_cm": ["0i"]}, {"point": "intermediate 1", "what": "an adduct", "molecules": "Si₂C₃H₁₄NO⁻ + NH₄⁺ + 3 H₂O", "free_energy_at_25_C_kJ_per_mol": {"ωB97M-V": 110.5, "PBE0-D3(BJ)": 108.7, "r²SCAN-D4": 101.9, "LC-ωPBE-D3(BJ)": 110.1, "ωB97M-V in C-PCM": 118.5}, "energy_without_thermal_terms_by_ωB97M-V_kJ_per_mol": 42.3, "centre": "Si2", "centre's_charge": 1.46, "centre's_neighbours": [{"atoms": "Si2–N5", "group": "NH(Si), which leaves", "length_ang": 1.946, "bond_order": 0.51, "charge": -1.15, "hydrogen_bonds_accepted": 1}, {"atoms": "Si2–C1", "group": "CH₃", "length_ang": 1.896, "bond_order": 0.82, "charge": -0.87, "angle_from_the_leaving_atom": 96}, {"atoms": "Si2–C3", "group": "CH₃", "length_ang": 1.9, "bond_order": 0.82, "charge": -0.87, "angle_from_the_leaving_atom": 92}, {"atoms": "Si2–C4", "group": "CH₃", "length_ang": 1.902, "bond_order": 0.82, "charge": -0.87, "angle_from_the_leaving_atom": 90}, {"atoms": "Si2–O10", "group": "OH", "length_ang": 2.0, "bond_order": 0.37, "charge": -0.86, "hydrogen_bonds_accepted": 2, "angle_from_the_leaving_atom": 174}]}, {"point": "saddle 2", "what": "Between the two ends of its descents, Si2–N5 breaks and H26 moves from N8 to N5.", "unstable_mode_per_cm": "748i", "that_mode_mostly_changes": ["N5–H26", "N8–H26"], "free_energy_at_25_C_kJ_per_mol": {"ωB97M-V": 105.9, "PBE0-D3(BJ)": 101.7, "r²SCAN-D4": 93.9, "LC-ωPBE-D3(BJ)": 104.1, "ωB97M-V in C-PCM": 113.2}, "energy_without_thermal_terms_by_ωB97M-V_kJ_per_mol": 45.5, "note": "By ωB97M-V, with the thermal terms, it lies under a neighbouring minimum, and so is no barrier from that side.", "centre": "Si2", "centre's_charge": 1.46, "centre's_neighbours": [{"atoms": "Si2–N5", "group": "NH(Si), which leaves", "length_ang": 2.023, "bond_order": 0.45, "charge": -1.1, "hydrogen_bonds_accepted": 1}, {"atoms": "Si2–C1", "group": "CH₃", "length_ang": 1.894, "bond_order": 0.83, "charge": -0.87, "angle_from_the_leaving_atom": 94}, {"atoms": "Si2–C3", "group": "CH₃", "length_ang": 1.898, "bond_order": 0.82, "charge": -0.87, "angle_from_the_leaving_atom": 90}, {"atoms": "Si2–C4", "group": "CH₃", "length_ang": 1.9, "bond_order": 0.82, "charge": -0.87, "angle_from_the_leaving_atom": 88}, {"atoms": "Si2–O10", "group": "OH", "length_ang": 1.924, "bond_order": 0.42, "charge": -0.85, "hydrogen_bonds_accepted": 2, "angle_from_the_leaving_atom": 174}], "other_changing_bonds": [{"atoms": "N5–H26", "length_ang": 1.423, "bond_order": 0.33}, {"atoms": "N8–H26", "length_ang": 1.208, "bond_order": 0.53}]}, {"point": "the products' complex", "molecules": "SiC₃H₁₀O + SiH₅N + NH₃ + 3 H₂O", "free_energy_at_25_C_kJ_per_mol": {"ωB97M-V": -7.0, "PBE0-D3(BJ)": -9.8, "r²SCAN-D4": -14.0, "LC-ωPBE-D3(BJ)": -6.1, "ωB97M-V in C-PCM": -2.5}, "energy_without_thermal_terms_by_ωB97M-V_kJ_per_mol": -65.8, "centre": "Si2", "centre's_charge": 1.58, "centre's_neighbours": [{"atoms": "Si2–N5", "group": "NH₂(Si), which leaves", "length_ang": 4.401, "bond_order": 0, "charge": -1.0, "hydrogen_bonds_accepted": 1}, {"atoms": "Si2–C1", "group": "CH₃", "length_ang": 1.864, "bond_order": 0.84, "charge": -0.9}, {"atoms": "Si2–C3", "group": "CH₃", "length_ang": 1.868, "bond_order": 0.83, "charge": -0.91}, {"atoms": "Si2–C4", "group": "CH₃", "length_ang": 1.868, "bond_order": 0.82, "charge": -0.91}, {"atoms": "Si2–O11", "group": "OH", "length_ang": 1.678, "bond_order": 0.73, "charge": -0.88, "hydrogen_bonds_accepted": 2}], "imaginary_modes_counted_as_real_per_cm": ["6i"]}], "barrier": {"at_25_C_kJ_per_mol": {"ωB97M-V": 116.9, "PBE0-D3(BJ)": 114.7, "r²SCAN-D4": 107.8, "LC-ωPBE-D3(BJ)": 115.8, "ωB97M-V in C-PCM": 127.2}, "range_over_the_methods_kJ_per_mol": 19.4, "that_range_as_percent_of_ωB97M-V's_barrier": 17, "by_ωB97M-V_it_runs": "from the separate reactants to saddle 1", "its_parts_by_ωB97M-V_kJ_per_mol": {"energy_in_a_vacuum": 100.3, "the_continuum": -50.0, "zero_point_energy": 10.2, "thermal_enthalpy": -3.7, "minus_T_times_entropy": 60.1}, "the_same_rise_by_the_structures'_B3LYP-D4_kJ_per_mol": 124.9}, "rates": [{"celsius": 25, "barrier_by_ωB97M-V_kJ_per_mol": 116.9, "log10_of_the_rate_per_second_with_1_mol_per_L_of_etchant": {"ωB97M-V": -7.7, "PBE0-D3(BJ)": -7.3, "r²SCAN-D4": -6.1, "LC-ωPBE-D3(BJ)": -7.5, "ωB97M-V in C-PCM": -9.5}, "log10_of_the_dilute_rate_constant_from_the_separate_reactants_by_ωB97M-V_L_per_mol_s": -7.7}, {"celsius": 80, "barrier_by_ωB97M-V_kJ_per_mol": 128.1, "log10_of_the_rate_per_second_with_1_mol_per_L_of_etchant": {"ωB97M-V": -6.1, "PBE0-D3(BJ)": -5.8, "r²SCAN-D4": -4.7, "LC-ωPBE-D3(BJ)": -5.9, "ωB97M-V in C-PCM": -7.6}}], "another_path": {"mechanism": "direct: no adduct of the new group was found to lie on the path", "points": ["the reactants' complex", {"point": "saddle 3", "what": "Between the two ends of its descents, Si2–O10 forms and Si2–N5 breaks.", "unstable_mode_per_cm": "112i", "that_mode_mostly_changes": ["Si2–O10"], "free_energy_at_25_C_kJ_per_mol": {"ωB97M-V": 121.9, "PBE0-D3(BJ)": 118.1, "r²SCAN-D4": 113.0, "LC-ωPBE-D3(BJ)": 118.6, "ωB97M-V in C-PCM": 134.1}, "energy_without_thermal_terms_by_ωB97M-V_kJ_per_mol": 67.1, "centre": "Si2", "centre's_charge": 1.48, "centre's_neighbours": [{"atoms": "Si2–N5", "group": "NH₂(Si), which leaves", "length_ang": 1.906, "bond_order": 0.55, "charge": -0.95, "hydrogen_bonds_accepted": 0}, {"atoms": "Si2–C1", "group": "CH₃", "length_ang": 1.862, "bond_order": 0.88, "charge": -0.88, "angle_from_the_leaving_atom": 99}, {"atoms": "Si2–C3", "group": "CH₃", "length_ang": 1.861, "bond_order": 0.88, "charge": -0.88, "angle_from_the_leaving_atom": 99}, {"atoms": "Si2–C4", "group": "CH₃", "length_ang": 1.863, "bond_order": 0.88, "charge": -0.88, "angle_from_the_leaving_atom": 100}, {"atoms": "Si2–O10", "group": "OH", "length_ang": 2.85, "bond_order": 0.09, "charge": -0.94, "hydrogen_bonds_accepted": 2, "angle_from_the_leaving_atom": 177}]}, "the products' complex"], "barrier_at_25_C_kJ_per_mol": {"ωB97M-V": 121.9, "PBE0-D3(BJ)": 118.1, "r²SCAN-D4": 113.0, "LC-ωPBE-D3(BJ)": 118.6, "ωB97M-V in C-PCM": 134.1}}, "net_reaction": {"about": "That bond's reaction with the neutral reagent, between separate molecules in the continuum with no explicit water, each at 1 mol/L but for water, which is pure. Against eight measured equilibria, ωB97M-V's net reactions are 28 kJ/mol (109%) too favourable for the four in which HF replaces a borate's OH, and 6 (47%) off on average for the rest.", "smiles": "C[Si](C)(C)N[SiH3] + O >> C[Si](C)(C)O + N[SiH3]", "free_energy_at_25_C_kJ_per_mol": {"ωB97M-V": -39.5, "PBE0-D3(BJ)": -35.5, "r²SCAN-D4": -41.7, "LC-ωPBE-D3(BJ)": -34.5, "CCSD(T)": -37.3, "ωB97M-V in C-PCM": -43.5}, "energy_without_thermal_terms_by_ωB97M-V_kJ_per_mol": -25.6}, "other_saddles_or_held_points": {"about": "These are the structures' own B3LYP-D4 energies, with no thermal terms, above the reactants' complex. None is on the paths above.", "list": [{"between": ["the reactants' complex", "an adduct"], "is_a_saddle": true, "energy_kJ_per_mol": 101.2, "changing_bonds_ang": ["Si–O 2.26"]}]}, "starts_in_the_search": 10191, "series": ["Si–NHSiH₃, with NH₂ or CH₃ on the centre, in which what changes is the number of CH₃ groups on the centre", "Si(CH₃)₃–NHSiH₃ with each etchant"], "structures_ang": {"the separate cluster": ["C 1.220 1.126 -1.463", "Si 0.318 -0.114 -0.391", "C 1.239 -1.742 -0.429", "C -1.441 -0.344 -0.982", "N 0.229 0.483 1.251", "Si -1.137 0.736 2.265", "H 2.236 1.312 -1.075", "H 1.318 0.758 -2.498", "H 0.686 2.090 -1.490", "H 1.328 -2.123 -1.461", "H 2.259 -1.625 -0.025", "H 0.721 -2.505 0.175", "H -1.993 -1.062 -0.353", "H -1.440 -0.737 -2.013", "H -1.998 0.608 -0.987", "H 1.128 0.674 1.697", "H -2.109 1.698 1.678", "H -1.903 -0.513 2.536", "H -0.661 1.278 3.564"], "the reactants' complex": ["C -0.213 0.137 -2.266", "Si 0.728 -1.207 -1.376", "C 0.860 -2.722 -2.464", "C 2.427 -0.629 -0.860", "N -0.153 -1.596 0.105", "Si 0.490 -2.394 1.507", "O -1.074 3.996 -1.260", "N -1.047 0.578 3.855", "O 0.971 2.878 0.347", "O -0.831 1.008 1.162", "O -2.870 2.011 -0.337", "H -0.218 1.074 -1.688", "H -1.260 -0.165 -2.436", "H 0.243 0.343 -3.249", "H 1.384 -3.539 -1.942", "H 1.417 -2.496 -3.389", "H -0.140 -3.088 -2.751", "H 3.001 -0.314 -1.747", "H 2.999 -1.431 -0.363", "H 2.369 0.227 -0.168", "H -1.124 -1.867 -0.082", "H 1.521 -1.534 2.136", "H 1.125 -3.708 1.211", "H -0.618 -2.620 2.468", "H -0.291 3.680 -0.758", "H -1.769 3.347 -1.016", "H -1.343 1.397 4.392", "H -0.150 0.280 4.247", "H -1.717 -0.167 4.063", "H 0.367 2.162 0.675", "H 1.643 2.414 -0.174", "H -0.924 0.868 2.158", "H -0.592 0.122 0.796", "H -2.174 1.598 0.237", "H -3.038 1.356 -1.031"], "saddle 1": ["C -0.438 1.005 2.442", "Si -0.226 0.121 0.788", "C -1.587 -1.125 0.381", "C 0.862 0.964 -0.506", "N 1.071 -1.147 1.235", "Si 2.726 -0.808 1.596", "O -0.363 -1.133 -3.157", "N 0.922 -2.674 -1.158", "O -2.106 0.804 -2.401", "O -1.770 1.638 -0.001", "O -0.841 4.018 0.470", "H -1.486 1.282 2.631", "H 0.155 1.935 2.458", "H -0.090 0.377 3.277", "H -1.394 -2.100 0.857", "H -2.570 -0.767 0.720", "H -1.662 -1.294 -0.704", "H 0.351 1.729 -1.102", "H 1.307 0.229 -1.194", "H 1.701 1.460 0.014", "H 0.691 -1.822 1.905", "H 3.297 -1.912 2.414", "H 3.530 -0.700 0.349", "H 2.941 0.464 2.346", "H 0.299 -0.697 -3.714", "H 1.026 -2.125 -0.244", "H 0.447 -2.086 -1.884", "H 1.845 -2.958 -1.500", "H -0.974 -0.401 -2.865", "H -2.070 1.584 -2.974", "H -1.206 3.081 0.298", "H -2.593 1.517 0.492", "H -1.984 1.162 -1.438", "H 0.362 -3.515 -0.986", "H -0.170 3.896 1.156"], "intermediate 1": ["C -0.411 0.945 2.479", "Si -0.298 0.198 0.740", "C -1.591 -1.139 0.349", "C 0.894 0.984 -0.517", "N 1.051 -1.135 1.178", "Si 2.689 -0.789 1.584", "O -0.319 -1.010 -3.193", "N 0.947 -2.591 -1.180", "O -2.046 0.966 -2.425", "O -1.623 1.550 0.095", "O -0.785 4.024 0.526", "H -1.438 1.259 2.723", "H 0.223 1.847 2.540", "H -0.067 0.250 3.260", "H -1.357 -2.113 0.806", "H -2.589 -0.829 0.699", "H -1.673 -1.293 -0.739", "H 0.439 1.753 -1.153", "H 1.358 0.231 -1.171", "H 1.718 1.468 0.037", "H 0.657 -1.794 1.855", "H 3.255 -1.870 2.441", "H 3.538 -0.703 0.363", "H 2.895 0.495 2.317", "H -0.830 -1.554 -3.810", "H 1.025 -2.037 -0.243", "H 0.462 -2.016 -1.905", "H 1.882 -2.840 -1.517", "H -0.943 -0.291 -2.908", "H -1.889 1.778 -2.929", "H -1.097 3.080 0.369", "H -2.461 1.461 0.570", "H -1.897 1.222 -1.455", "H 0.416 -3.452 -1.024", "H -0.136 3.947 1.241"], "saddle 2": ["C -0.367 0.876 2.481", "Si -0.333 0.213 0.708", "C -1.603 -1.145 0.324", "C 0.880 0.967 -0.545", "N 1.062 -1.196 1.108", "Si 2.691 -0.809 1.557", "O -0.388 -0.964 -3.213", "N 0.972 -2.570 -1.132", "O -2.109 1.032 -2.404", "O -1.601 1.547 0.145", "O -0.731 4.043 0.496", "H -1.397 1.131 2.783", "H 0.222 1.807 2.545", "H 0.042 0.172 3.222", "H -1.362 -2.117 0.781", "H -2.602 -0.841 0.677", "H -1.685 -1.300 -0.764", "H 0.427 1.720 -1.203", "H 1.356 0.204 -1.179", "H 1.692 1.469 0.009", "H 0.656 -1.828 1.806", "H 3.264 -1.864 2.439", "H 3.547 -0.720 0.344", "H 2.828 0.487 2.277", "H -0.916 -1.518 -3.806", "H 1.043 -1.955 -0.095", "H 0.474 -2.022 -1.857", "H 1.907 -2.800 -1.481", "H -1.006 -0.247 -2.920", "H -1.942 1.850 -2.896", "H -1.050 3.101 0.372", "H -2.431 1.480 0.639", "H -1.933 1.264 -1.440", "H 0.466 -3.447 -0.982", "H -0.074 3.983 1.205"], "the products' complex": ["C -0.040 -1.960 0.354", "Si 1.327 -0.914 -0.362", "C 3.005 -1.665 -0.031", "C 1.090 -0.648 -2.196", "N -2.779 0.175 -1.510", "Si -4.146 -0.412 -0.605", "O -2.112 1.042 2.701", "N 3.164 2.339 -0.118", "O -1.244 1.813 0.236", "O 0.650 0.526 3.151", "O 1.227 0.566 0.423", "H 0.122 -2.143 1.428", "H -1.018 -1.467 0.237", "H -0.088 -2.937 -0.155", "H 3.168 -1.814 1.049", "H 3.810 -1.014 -0.411", "H 3.100 -2.645 -0.529", "H 1.135 -1.606 -2.740", "H 0.115 -0.181 -2.407", "H 1.878 0.009 -2.602", "H -2.996 0.732 -2.340", "H -3.633 -1.029 0.642", "H -5.001 0.755 -0.283", "H -4.977 -1.422 -1.316", "H -1.868 1.326 1.781", "H -2.593 0.209 2.582", "H 2.909 3.300 0.124", "H 3.407 2.341 -1.112", "H 4.025 2.127 0.393", "H -1.762 1.265 -0.409", "H -0.350 1.398 0.263", "H -2.080 -0.524 -1.772", "H -0.320 0.673 3.113", "H 1.961 1.249 0.219", "H 0.915 0.532 2.204"], "saddle 3": ["C 0.514 0.772 -0.628", "Si -0.474 -0.637 0.082", "C 0.460 -1.913 1.062", "C -2.241 -0.346 0.594", "N -0.758 -1.630 -1.520", "Si -1.425 -0.824 -2.991", "O 2.343 1.841 2.549", "N 1.745 -2.652 -2.269", "O -1.261 3.014 1.455", "O -0.048 0.985 2.386", "O 1.299 4.145 1.309", "H 1.010 1.348 0.161", "H -0.131 1.462 -1.198", "H 1.286 0.383 -1.312", "H 0.586 -1.599 2.107", "H -0.083 -2.873 1.047", "H 1.457 -2.081 0.625", "H -2.673 0.510 0.051", "H -2.315 -0.141 1.669", "H -2.851 -1.236 0.365", "H -1.345 -2.441 -1.282", "H -1.933 -1.885 -3.885", "H -2.506 0.090 -2.576", "H -0.305 -0.091 -3.611", "H 2.564 2.008 3.476", "H 0.195 -2.055 -1.803", "H 2.482 -1.986 -2.024", "H 1.964 -3.524 -1.781", "H 1.377 1.455 2.557", "H -1.624 2.747 0.598", "H 1.764 3.395 1.746", "H -0.457 0.607 3.176", "H -0.817 2.155 1.844", "H 1.841 -2.843 -3.269", "H 0.362 3.841 1.290"]}, "run_times": ["search by a learned potential (OrbMol-v2) plus a model of solvation (35 atoms): 879 s on 32 vCPUs (Intel Xeon).", "convergence of saddles, with the descents to their ends, by B3LYP-D4 in C-PCM water, in PySCF, 5 runs (35 atoms): 699 to 1,236 s each on 8 vCPUs (AMD EPYC, Intel Xeon).", "relaxation of the lowest candidates by B3LYP-D4 in C-PCM water, in PySCF, 3 runs (35 atoms): 527 to 1,167 s each on 8 vCPUs (AMD EPYC, Intel Xeon).", "vibrations by B3LYP-D4 in C-PCM water, in PySCF, 6 runs (35 atoms): 741 to 961 s each on 32 vCPUs (AMD EPYC, Intel Xeon).", "def2-TZVPD single points in PySCF, in four functionals in SMD water, and in ωB97M-V also in C-PCM and a vacuum, 6 runs (35 atoms): 542 to 1,097 s each on 8 vCPUs (AMD EPYC, Intel Xeon).", "search by a learned potential (OrbMol-v2) plus a model of solvation, 3 runs (15 to 19 atoms): 20 to 433 s each on 16 vCPUs (AMD EPYC, Intel Xeon).", "relaxation of the lowest candidates by B3LYP-D4 in C-PCM water, in PySCF, 5 runs (3 to 19 atoms): 17 to 205 s each on 4 vCPUs (AMD EPYC).", "vibrations by B3LYP-D4 in C-PCM water, in PySCF (19 atoms): 231 s on 16 vCPUs (AMD EPYC).", "vibrations by B3LYP-D4 in C-PCM water, in PySCF, 4 runs (3 to 16 atoms): 7 to 267 s each on 4 vCPUs (AMD EPYC).", "search by a learned potential (OrbMol-v2) plus a model of solvation, 2 runs (3 to 7 atoms): 10 to 22 s each on 4 vCPUs (AMD EPYC).", "def2-TZVPD single points in PySCF, in four functionals in SMD water, and in ωB97M-V also in C-PCM and a vacuum, 5 runs (3 to 19 atoms): 18 to 249 s each on 4 vCPUs (AMD EPYC)."]}